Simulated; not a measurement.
{"material": "Hf0.5Zr0.5O2 with Ba on 6.25% of the cation sites and compensating vacancies on 3.12% of the O sites, as a (111) film at 0% biaxial strain", "series": ["Hf0.5Zr0.5O2 with n Ba on cation sites and n anion vacancies, in a cell of 32 formula units, as a (111) film at 0% strain: the number n changes", "Hf0.5Zr0.5O2 with 2 X on cation sites and 2 anion vacancies, in a cell of 32 formula units, as a (111) film at 0% strain: the element X changes", "Fluorite oxides with 2 Ba on cation sites and 2 anion vacancies, in a cell of 32 formula units, as a (111) film at 0% strain: the host changes", "Hf0.5Zr0.5O2 with 2 Ba on cation sites and 2 anion vacancies, in a cell of 32 formula units, as a (111) film: the strain changes"], "method": "Plane-wave PAW DFT in our DFT code, with static nuclei, in a neutral periodic cell of 32 formula units, Hf15Zr15Ba2O62. Structures were searched with the learned potential PET-MAD, which also proposed the steps, and relaxed on r²SCAN+rVV10's forces at the k-point (¼, ¼, ¼). Values in r²SCAN, PBEsol and LDA are each relaxed again in that functional, on its own lattice, and HSE06's are single points on the r²SCAN+rVV10 structures. Energies, gaps and charges are taken on four k-points that include Γ, after a search for lower electronic states, which also tries spin in the main method, and in the others if the gap is narrow. A gap is between the last filled and the first empty level there, a defect's included. The smooth cutoff is centred at 570 eV, or 510 eV in HSE06. The film is a bulk cell with no surfaces, whose plane is held at this strain from the same composition's stress-free polar phase (positive is tensile). It can stretch and shear out of that plane. The polar phase's long axis is a, its polar and spacer layers alternate along b, and its polar axis is c. Space groups are those of the pure oxides. Each phase was tested for a plateau by relaxing its atoms further, towards 0.001 eV/Å, and then its cell if they moved, and any fall of over 0.5 meV per formula unit was kept. The cations are in one fixed quasi-random arrangement. Coordinations are Hoppe's effective ones, with their weighted bond lengths. PET-MAD tried each compensating vacancy or guest anion on each site in turn, separately in each stress-free phase. With several such vacancies that reaches only a few of their arrangements, so a phase's lowest one may lie several to tens of meV per formula unit under the one that is given. The search for the tetragonal phase leans against forms in which Hf and Zr lose their eighth bond, and of two searches for a sevenfold phase, one that keeps it whole is preferred to one that half collapses. Each rival phase is clamped to the same plane, in the lowest of the orientations that fit it best. The polar phase has the film's named orientation, and is listed again in its own lowest one, which is the fair match for its rivals. Lattices are in the first one's axes. The orientations that are tried follow the pure phase's shape and symmetry, so with dopants or vacancies an untried one can lie lower. For the monoclinic phase, a second search over more orientations found a form that is 18.1 meV per formula unit lower in r²SCAN+rVV10. Each other functional tried both forms, and has its lower one, which is the second search's in PBEsol and LDA. For the other phases the other methods keep the main one's orientations, which needn't be their lowest, as the functionals differ in how far they favour a denser one. A phase that wasn't found may last in an orientation that fits less well. Two cells' levels are lined up by the mean electrostatic potential at their O atoms. There is no vibrational, surface or interface energy.", "known_errors": ["The checks against measurements give mean differences, for r²SCAN+rVV10 unless another method is named. Our marks were set beforehand. A value's is in brackets, and changes between compositions or stresses have to be within 50% of their size, with 80% going the right way.", "The polar phase's lattice constants, against measured ones of HfO2 with Ce, Y or Zr and of ZrO2: 0.6% off on 16 values (mark 1%). This met our marks.", "The HSE06 gap, against a film of Hf0.5Zr0.5O2: 6% too high on 1 value (mark 10%). This met our marks.", "The tetragonal phase's energy over the monoclinic's at 0 K, against the heats of that change in hot HfO2 and ZrO2: 28% too high on 2 values (mark 30%); the change is 98% off. This missed our marks.", "Whether the dopants with which one lab found a high remanent polarisation (Y, La, Sr, Ba, Nd, Sm and Er) favour polar over monoclinic HfO2, at 6.25%, more than those with a low one (Al, Ga, In, Mg, Co and Ni): 42 of 42 pairs go the right way. This met our marks. The order within either group wasn't tested.", "Which way HfO2's phases move with more Y, Sr, Ba, Mg or Ce, against experiment: 5 of 6 go the right way. This met our marks. The wrong one is Mg's.", "Other dopants weren't checked, nor the effects of vacancies or strain.", "VASP's r²SCAN+rVV10 differs by 6% on 23 energies (of 36 meV per formula unit on average).", "In undoped crystals, on 33 energies (of 47 meV per formula unit on average), the differences from the RPA are 6% for r²SCAN+rVV10, 33% for r²SCAN, 13% for PBEsol, 35% for LDA and 50% for HSE06.", "A doped cell's stress-free phases are searched twice, the second time harder. So a lower form may remain.", "Another quasi-random arrangement of the dopants changed 84 energies between phases by 24% on average, and 28 meV per formula unit at most."], "doubts": ["Some of these results are doubtful; see the notes after them."], "energy_over_the_polar_phase_meV_per_formula_unit": {"monoclinic (P2₁/c)": {"r²SCAN+rVV10": 52.2, "r²SCAN": 50.7, "PBEsol": 47.3, "LDA": 51.4, "HSE06": 34.8, "methods_agree_on_the_sign": "yes"}, "antipolar orthorhombic (Pbca)": {"r²SCAN+rVV10": -25.4, "r²SCAN": -22.3, "PBEsol": -21.9, "LDA": -23.4, "HSE06": -21.1, "methods_agree_on_the_sign": "yes"}, "tetragonal (P4₂/nmc)": {"PBEsol": -3.0, "LDA": -9.0, "methods_agree_on_the_sign": "no"}, "best-oriented polar": {"r²SCAN+rVV10": 0.0, "r²SCAN": 0.0, "PBEsol": 0.0, "LDA": 0.0, "HSE06": 0.0, "methods_agree_on_the_sign": "too close to tell"}}, "lowest_of_these": {"r²SCAN+rVV10": "antipolar", "r²SCAN": "antipolar", "PBEsol": "antipolar", "LDA": "antipolar", "HSE06": "antipolar"}, "changes": {"from": "Hf0.5Zr0.5O2 with Ba on 6.25% of the cation sites and compensating vacancies on 3.12% of the O sites, stress-free", "the monoclinic (P2₁/c) phase's energy over that of the polar phase in the film's named orientation, in meV per formula unit": {"r²SCAN+rVV10": 65.2, "r²SCAN": 76.7, "PBEsol": 74.6, "LDA": 67.6, "HSE06": 69.4, "methods_agree_on_the_sign": "yes"}, "the antipolar orthorhombic (Pbca) phase's energy over that of the polar phase in the film's named orientation, in meV per formula unit": {"r²SCAN+rVV10": 0.3, "r²SCAN": 0.5, "PBEsol": 0.2, "LDA": 0.4, "HSE06": -0.6, "methods_agree_on_the_sign": "too close to tell"}, "the tetragonal (P4₂/nmc) phase's energy over that of the polar phase in the film's named orientation, in meV per formula unit": {"methods_agree_on_the_sign": "yes", "note": "In the other case the tetragonal cell has lost many of its eighth bonds."}, "the polar phase's gap, in eV": {"r²SCAN+rVV10": 0.0, "r²SCAN": 0.0, "PBEsol": 0.0, "LDA": 0.0, "HSE06": 0.0, "methods_agree_on_the_sign": "too close to tell"}, "the polar phase's last filled and first empty levels, in eV": {"HSE06": [0.0, 0.0]}}, "phases": {"polar orthorhombic (Pca2₁)": {"search": "PET-MAD relaxed 17 starts, of which 17 kept this phase, and r²SCAN+rVV10 refined 1.", "r²SCAN+rVV10": {"a_b_c_A": [5.297, 5.034, 5.118], "volume_per_cation_site_A3": 34.12, "by_element": {"Ba": {"coordination": 6.8, "bond_A": 2.607, "bader_charge_e": 1.53}, "Hf": {"coordination": 6.6, "bond_A": 2.126, "bader_charge_e": 2.72}, "Zr": {"bond_A": 2.138, "bader_charge_e": 2.67}, "O": {"coordination": 3.2, "bond_A": 2.132, "bader_charge_e": -1.35}}, "mean_anion_shifts_from_fluorite_A": {"tetragonal_along_a": 0.356, "polar_along_c": 0.296, "antipolar_along_c": 0.296}, "mean_stress_in_the_plane_GPa": -0.2, "rms_shift_from_the_pure_phase_A": 0.19}, "r²SCAN": {"a_b_c_A": [5.312, 5.051, 5.137]}, "PBEsol": {"a_b_c_A": [5.286, 5.033, 5.113]}, "LDA": {"a_b_c_A": [5.24, 4.991, 5.066]}, "gap_eV": {"r²SCAN+rVV10": 4.25, "r²SCAN": 4.27, "PBEsol": 3.72, "LDA": 3.71, "HSE06": 5.32}, "lowest_sites_found": [{"what": "anion vacancy", "bonded_sites": ["Ba", "Hf", "Zr"], "nearest_dopant_A": 2.0, "nearest_vacancy_A": 7.0}, {"what": "anion vacancy", "bonded_sites": ["Ba", "Hf", "Zr"], "nearest_dopant_A": 2.0, "nearest_vacancy_A": 7.0}]}, "monoclinic (P2₁/c)": {"search": "PET-MAD relaxed 33 starts, of which 27 kept this phase, and r²SCAN+rVV10 refined 8.", "r²SCAN+rVV10": {"a_b_c_A": [5.114, 5.298, 4.935], "angles_deg": [89.1, 94.3, 89.1], "volume_per_cation_site_A3": 33.33, "by_element": {"Ba": {"bond_A": 2.601, "bader_charge_e": 1.52}, "Hf": {"bond_A": 2.11, "bader_charge_e": 2.71}, "Zr": {"bond_A": 2.124, "bader_charge_e": 2.66}, "O": {"coordination": 3.2, "bond_A": 2.116, "bader_charge_e": -1.35}}, "mean_stress_in_the_plane_GPa": -7.4}, "r²SCAN": {"a_b_c_A": [5.147, 5.186, 5.467], "angles_deg": [85.1, 88.2, 90.4]}, "PBEsol": {"a_b_c_A": [5.107, 5.296, 4.924], "angles_deg": [89.1, 94.3, 89.1]}, "LDA": {"a_b_c_A": [5.055, 5.254, 4.887], "angles_deg": [89.0, 94.3, 89.2]}, "gap_eV": {"r²SCAN+rVV10": 4.33, "r²SCAN": 4.19, "PBEsol": 3.81, "LDA": 3.81, "HSE06": 5.21}, "last_filled_and_first_empty_levels'_shifts_from_the_polar_phase_eV": {"HSE06": [0.0, -0.12]}, "lowest_sites_found": [{"what": "anion vacancy", "bonded_sites": ["Ba", "Hf", "Zr"], "nearest_dopant_A": 2.0, "nearest_vacancy_A": 7.2}, {"what": "anion vacancy", "bonded_sites": ["Ba", "Hf", "Zr"], "nearest_dopant_A": 2.1, "nearest_vacancy_A": 7.2}]}, "antipolar orthorhombic (Pbca)": {"search": "PET-MAD relaxed 20 starts, of which 20 kept this phase, and r²SCAN+rVV10 refined 2.", "r²SCAN+rVV10": {"a_b_c_A": [5.295, 5.012, 5.133], "angles_deg": [90.1, 89.9, 90.3], "volume_per_cation_site_A3": 34.06, "by_element": {"Ba": {"coordination": 7.1, "bond_A": 2.635, "bader_charge_e": 1.54}, "Hf": {"coordination": 6.6, "bond_A": 2.127, "bader_charge_e": 2.72}, "Zr": {"bond_A": 2.143, "bader_charge_e": 2.68}, "O": {"coordination": 3.2, "bond_A": 2.135, "bader_charge_e": -1.35}}, "mean_stress_in_the_plane_GPa": 1.0}, "r²SCAN": {"a_b_c_A": [5.309, 5.03, 5.15], "angles_deg": [90.1, 89.9, 90.3]}, "PBEsol": {"a_b_c_A": [5.286, 5.01, 5.126], "angles_deg": [90.1, 89.9, 90.2]}, "LDA": {"a_b_c_A": [5.243, 4.968, 5.079], "angles_deg": [90.2, 89.9, 90.2]}, "gap_eV": {"r²SCAN+rVV10": 4.37, "r²SCAN": 4.39, "PBEsol": 3.84, "LDA": 3.82, "HSE06": 5.49}, "last_filled_and_first_empty_levels'_shifts_from_the_polar_phase_eV": {"HSE06": [-0.12, 0.05]}, "lowest_sites_found": [{"what": "anion vacancy", "bonded_sites": ["Ba", "Hf", "Zr"], "nearest_dopant_A": 2.0, "nearest_vacancy_A": 6.6}, {"what": "anion vacancy", "bonded_sites": ["Ba", "Hf", "Hf"], "nearest_dopant_A": 2.0, "nearest_vacancy_A": 6.6}]}, "tetragonal (P4₂/nmc)": {"search": "PET-MAD relaxed 27 starts, of which 27 kept this phase, and r²SCAN+rVV10 refined 4.", "r²SCAN+rVV10": {"a_b_c_A": [5.171, 5.103, 5.197], "angles_deg": [88.4, 90.6, 90.7], "volume_per_cation_site_A3": 34.27, "by_element": {"Ba": {"coordination": 7.3, "bond_A": 2.609, "bader_charge_e": 1.55}, "Hf": {"coordination": 6.6, "bond_A": 2.133, "bader_charge_e": 2.73}, "Zr": {"coordination": 6.7, "bond_A": 2.155, "bader_charge_e": 2.69}, "O": {"bond_A": 2.149, "bader_charge_e": -1.36}}, "mean_stress_in_the_plane_GPa": 1.0, "rms_shift_from_the_pure_phase_A": 0.4, "share_of_Hf_and_Zr_with_eight_bonds_of_those_that_vacancies_allow": 0.36}, "r²SCAN": {"a_b_c_A": [5.182, 5.118, 5.217], "angles_deg": [88.4, 90.6, 90.7]}, "PBEsol": {"a_b_c_A": [5.162, 5.097, 5.188], "angles_deg": [88.5, 90.6, 90.7]}, "LDA": {"a_b_c_A": [5.12, 5.055, 5.138], "angles_deg": [88.5, 90.6, 90.7]}, "gap_eV": {"r²SCAN+rVV10": 4.41, "r²SCAN": 4.41, "PBEsol": 3.9, "LDA": 3.9, "HSE06": 5.54}, "last_filled_and_first_empty_levels'_shifts_from_the_polar_phase_eV": {"HSE06": [-0.11, 0.11]}, "lowest_sites_found": [{"what": "anion vacancy", "bonded_sites": ["Ba", "Hf", "Hf", "Zr"], "nearest_dopant_A": 2.1}, {"what": "anion vacancy", "bonded_sites": ["Ba", "Hf", "Zr", "Zr"], "nearest_dopant_A": 2.1}]}, "best-oriented polar": {"search": "PET-MAD relaxed 19 starts, of which 19 kept this phase, and r²SCAN+rVV10 refined 2.", "r²SCAN+rVV10": {"a_b_c_A": [5.297, 5.034, 5.118], "volume_per_cation_site_A3": 34.12, "by_element": {"Ba": {"coordination": 6.8, "bond_A": 2.607, "bader_charge_e": 1.53}, "Hf": {"coordination": 6.6, "bond_A": 2.126, "bader_charge_e": 2.72}, "Zr": {"bond_A": 2.138, "bader_charge_e": 2.67}, "O": {"coordination": 3.2, "bond_A": 2.132, "bader_charge_e": -1.35}}, "mean_stress_in_the_plane_GPa": -0.2}, "r²SCAN": {"a_b_c_A": [5.312, 5.051, 5.137]}, "PBEsol": {"a_b_c_A": [5.286, 5.033, 5.113]}, "LDA": {"a_b_c_A": [5.24, 4.991, 5.066]}, "gap_eV": {"r²SCAN+rVV10": 4.25, "r²SCAN": 4.27, "PBEsol": 3.72, "LDA": 3.71, "HSE06": 5.32}, "last_filled_and_first_empty_levels'_shifts_from_the_polar_phase_eV": {"HSE06": [0.0, 0.0]}}, "non-polar orthorhombic (Pbcn)": {"not_found": "It wasn't found without stress, so it wasn't tried as a film."}}, "r²SCAN+rVV10_structure_of_the_polar_phase": {"cell_A": [[10.594, -0.002, -0.007], [0.0, 10.068, -0.007], [0.0, -0.002, 10.237]], "fractional_positions": {"Ba": "0.9918 0.9659 0.9915; 0.2569 0.4698 0.2397", "Hf": "0.0198 0.0138 0.4970; 0.9799 0.2468 0.7514; 0.0198 0.5091 0.5000; 0.9894 0.7406 0.2606; 0.2666 0.2403 0.5095; 0.2698 0.7430 0.4969; 0.5015 0.2358 0.2618; 0.4851 0.2450 0.7534; 0.5097 0.5110 0.9968; 0.5155 0.5152 0.4992; 0.4834 0.7476 0.2525; 0.7344 0.0147 0.7484; 0.7628 0.2476 0.0007; 0.7706 0.2442 0.5017; 0.7457 0.7368 0.0135", "Zr": "0.9807 0.2449 0.2471; 0.0108 0.5218 0.0015; 0.9891 0.7350 0.7291; 0.2324 0.0193 0.2562; 0.2355 0.0077 0.7443; 0.2546 0.2343 0.9793; 0.2329 0.5107 0.7493; 0.2693 0.7467 0.0001; 0.5135 0.0156 0.0045; 0.5191 0.0103 0.5032; 0.4844 0.7440 0.7496; 0.7420 0.0125 0.2474; 0.7350 0.5123 0.2573; 0.7325 0.5105 0.7528; 0.7655 0.7471 0.5037", "O": "0.1449 0.1669 0.1334; 0.1201 0.1590 0.3788; 0.1304 0.1472 0.6236; 0.1198 0.1574 0.8644; 0.0378 0.4171 0.1741; 0.1804 0.4096 0.4703; 0.0595 0.4213 0.6947; 0.1855 0.4217 0.9476; 0.1140 0.6814 0.1126; 0.1181 0.6487 0.3794; 0.1352 0.6488 0.6206; 0.1141 0.6535 0.8677; 0.0654 0.9238 0.2346; 0.1936 0.9235 0.4525; 0.0622 0.9153 0.6913; 0.2072 0.9121 0.9204; 0.3864 0.1406 0.1250; 0.3732 0.1131 0.3748; 0.3879 0.1107 0.6253; 0.3695 0.1047 0.8712; 0.4256 0.3491 0.4231; 0.3142 0.3362 0.6925; 0.4269 0.3449 0.9295; 0.3951 0.6297 0.1143; 0.3804 0.6198 0.3803; 0.3816 0.6047 0.6247; 0.3655 0.6095 0.8723; 0.3234 0.8596 0.1767; 0.4346 0.8509 0.4273; 0.3215 0.8404 0.6765; 0.4493 0.8450 0.9278; 0.6340 0.1467 0.1282; 0.6255 0.1449 0.3795; 0.6354 0.1517 0.6280; 0.6116 0.1457 0.8794; 0.5333 0.4108 0.1780; 0.6750 0.4076 0.4293; 0.5652 0.4149 0.6830; 0.6783 0.4161 0.9319; 0.6289 0.6391 0.1325; 0.6190 0.6505 0.3786; 0.6336 0.6461 0.6284; 0.6140 0.6470 0.8792; 0.5762 0.9093 0.1761; 0.6876 0.9127 0.4287; 0.5708 0.9125 0.6793; 0.7076 0.9158 0.9325; 0.8744 0.1217 0.1278; 0.8709 0.1062 0.3772; 0.8850 0.1091 0.6224; 0.8526 0.1297 0.8636; 0.7975 0.3439 0.1826; 0.9283 0.3470 0.4280; 0.8139 0.3466 0.6746; 0.9218 0.3601 0.9227; 0.8720 0.6096 0.1257; 0.8666 0.6105 0.3758; 0.8812 0.6020 0.6240; 0.8684 0.6506 0.8802; 0.8283 0.8477 0.1707; 0.9372 0.8371 0.4492; 0.8193 0.8451 0.6870"}}, "notes_on_the_results": {"doubts": ["The cell that is listed as the monoclinic phase is strongly distorted, and lies 27% of the way to the polar phase.", "The cell that is listed as tetragonal is so only on average. It has distorted with the cell's own period, and only 36% of the Hf and Zr that could have eight bonds keep them. An undistorted tetragonal phase would lie higher."]}, "run_times": ["one phase's search with PET-MAD, and its r²SCAN+rVV10 relaxations in our DFT code, 4 runs (94 atoms): 1,306 to 2,038 s each on 4 vCPUs (AMD EPYC).", "one phase's search with PET-MAD, and its r²SCAN+rVV10 relaxations in our DFT code, 6 runs (94 atoms): 1,287 to 5,390 s each on 8 vCPUs (AMD EPYC).", "tighter r²SCAN+rVV10 relaxations of the phases in our DFT code, 7 runs (94 atoms): 56 to 125 s each on 8 vCPUs (AMD EPYC 9755, Intel Xeon).", "one phase's r²SCAN+rVV10 relaxations in our DFT code as a clamped film, with starts and steps from PET-MAD, 6 runs (94 atoms): 216 to 575 s each on 8 vCPUs (AMD EPYC, AMD EPYC 9755, Intel Xeon).", "r²SCAN+rVV10 single points in our DFT code, with a search for lower electronic states and Bader charges (94 atoms): 947 s on 8 vCPUs (AMD EPYC).", "the phases, bands and saddle relaxed again in r²SCAN, in our DFT code, with steps from PET-MAD, 2 runs (94 atoms): 116 to 1,108 s each on 8 vCPUs (AMD EPYC, AMD EPYC 9755).", "tighter r²SCAN relaxations of the phases in our DFT code, 2 runs (94 atoms): 58 to 301 s each on 8 vCPUs (AMD EPYC 9755).", "r²SCAN single points in our DFT code, with a search for lower electronic states (94 atoms): 612 s on 8 vCPUs (AMD EPYC 9755).", "the phases, bands and saddle relaxed again in PBEsol, in our DFT code, with steps from PET-MAD, 2 runs (94 atoms): 107 to 794 s each on 8 vCPUs (AMD EPYC, AMD EPYC 9755).", "tighter PBEsol relaxations of the phases in our DFT code, 2 runs (94 atoms): 48 to 232 s each on 8 vCPUs (AMD EPYC 9755).", "PBEsol single points in our DFT code, with a search for lower electronic states (94 atoms): 227 s on 8 vCPUs (AMD EPYC 9755).", "the phases, bands and saddle relaxed again in LDA, in our DFT code, with steps from PET-MAD, 2 runs (94 atoms): 86 to 1,015 s each on 8 vCPUs (AMD EPYC, AMD EPYC 9755).", "tighter LDA relaxations of the phases in our DFT code, 2 runs (94 atoms): 31 to 205 s each on 8 vCPUs (AMD EPYC, AMD EPYC 9755).", "LDA single points in our DFT code, with a search for lower electronic states (94 atoms): 220 s on 8 vCPUs (AMD EPYC 9755).", "HSE06 single points in our DFT code, with a search for lower electronic states, 2 runs (94 atoms): 59 to 66 s each on one H100."]}